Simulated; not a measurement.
{"formula": "Ca2IrO4", "space_group": "Pbca", "property": "electric field gradients and quadrupole couplings", "method": {"name": "r²SCAN", "program": "dft", "known_error": "These runs use the DFT code's usual PAW data, as the ground state did."}, "notes": ["The gradients are for atoms at rest. Vzz is the tensor's principal value of largest size. A coupling is the size of eQVzz/h, for the isotope's tabulated quadrupole moment Q (Stone, IAEA, INDC(NDS)-0833, 2021). A site's number counts its element's sites in the structure's order.", "Spin–orbit coupling is left out, which can move the gradients at and beside Ir. In our tests it moved some heavy elements' by next to nothing, and Bi's in Bi₂Se₃ by over half.", "The gradient at Ir depends on how its open d shell is filled, which spin–orbit coupling, left out here, can change. In our tests on four salts of Fe with nearly degenerate d orbitals, the splittings were mostly 1.6 to 3 times too large.", "The remaining notes are on the crystal's structure and ground state.", "r²SCAN can choose the wrong magnetic order, or give one to a crystal that really has none."], "caution": "The crystal's structure or ground state is in some doubt; see the notes after the results.", "values": {"sites": {"Ca": {"Vzz_1e21_V_per_m2": -2.98, "asymmetry": 0.68, "isotope": "43Ca", "quadrupole_coupling_size_MHz": 2.94, "highest_NQR_line_MHz": 0.598}, "Ir": {"Vzz_1e21_V_per_m2": -18.8, "asymmetry": 0.62, "Vzz_axis": "at 69° to its shortest bond (to O)", "isotope": "191Ir", "quadrupole_coupling_size_MHz": 371, "highest_NQR_line_MHz": 197}, "O1": {"Vzz_1e21_V_per_m2": 8.69, "asymmetry": 0.17, "isotope": "17O", "quadrupole_coupling_size_MHz": 5.38, "highest_NQR_line_MHz": 1.61}, "O2": {"Vzz_1e21_V_per_m2": 11.2, "asymmetry": 0.14, "isotope": "17O", "quadrupole_coupling_size_MHz": 6.94, "highest_NQR_line_MHz": 2.07}}}, "structure": {"cell": {"a": 5.211, "b": 5.573, "c": 12.148}, "sites": [["Ca", "8c", 0.0046, 0.0602, 0.3475], ["Ir", "4a", 0, 0, 0], ["O", "8c", 0.0561, 0.0211, 0.8338], ["O", "8c", 0.1811, 0.1923, 0.5272]], "relaxed_in": "r²SCAN", "starting_structure": "a calculated one from the Alexandria database"}, "ground_state": {"method": "r²SCAN", "program": "dft", "energy_above_hull_meV_per_atom": 51, "magnetic_order": "antiferromagnetic"}, "notes_on_the_results": {"notes": ["By Löwdin's projections in the DFT code, Ir's d orbitals hold 7.05 electrons, and dxy + dx²−y² − (dxz + dyz)/2 − dz² is −0.26, with z along the axis of Vzz. These counts move charge from anions to cations, so they compare only between sites with like neighbours, and to about 0.03 electron. A positive imbalance makes Vzz more positive, but uneven p orbitals, which aren't counted, often outweigh it.", "The gradient at Ir is less sure than the known error says.", "The gradients are those of the magnetic state, whose order, uneven filling of the orbitals or slight distortion can give a site a gradient or an asymmetry that the structure's symmetry forbids. Where it makes a site's atoms differ, the largest is given. Vzz runs from −2.98 to −2.88 at Ca and from +10.8 to +11.2 at O2. An NQR line leaves out the hyperfine field of that order, which would split it.", "The remaining notes are on the crystal's structure and ground state.", "Another structure of this formula, one from OQMD in space group Cmmm, lies 14 meV per atom below the crystal.", "Another structure of this formula, one from the Materials Project in space group P-62m, lies 7 meV per atom below the crystal.", "Without a U, the gap in r²SCAN of a compound with moments on an open d shell can be several times too narrow.", "We don't give the band gap with spin–orbit coupling, which is in doubt."]}, "run_times": {"this_property": ["r²SCAN single point with electric field gradients (56 atoms, 120 k-points, spin-polarised): 4.3 min on 16 vCPUs (Intel Xeon).", "r²SCAN single point (56 atoms, 120 k-points, spin-polarised): 6.0 min on 16 vCPUs (AMD EPYC).", "Together these used 2.8 vCPU-hours."]}}